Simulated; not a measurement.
{"formula": "Cs2TlPu3O12", "space_group": "C2/m", "property": "band gap", "method": {"name": "HSE06, without phonons or spin–orbit coupling", "program": "dft", "known_error": "We have no test on such magnets, and in our tests on four magnetic dioxides of actinides HSE06 missed the measured gap by 0.3 eV on average."}, "notes": ["The least direct gap is taken within one spin.", "Spin–orbit coupling, which is left out, splits a partly filled f shell, and may change this gap markedly.", "Coordinates of k are in the reciprocal axes of the conventional cell.", "The remaining notes are on the crystal's structure and ground state.", "A partly filled 5f shell has several states in r²SCAN, and a calculation can end in one that is up to 0.1 eV per atom above the lowest, with another gap and another ranking of the magnetic orders. An order of the 5f electrons can distort a crystal far more here than it really does: in our tests it strained a cubic one by 3.5%.", "r²SCAN puts the filled 5f levels of plutonium too high and the empty ones too low, so the real gap may be much wider than r²SCAN's, as it was by 1.5 to 2 eV in our tests of three dioxides.", "r²SCAN can choose the wrong magnetic order, or give one to a crystal that really has none."], "caution": "The crystal's structure or ground state is in some doubt; see the notes after the results.", "values": {"band_gap_eV": 2.13, "gap_type": "indirect", "valence_top_at": "zone-boundary point k = (1, 0, 0)", "conduction_bottom_at": "zone-boundary point k = (1, 0, −0.5)", "least_direct_gap_eV": 2.19, "least_direct_gap_at": "zone-boundary point k = (1, 0, −0.5)", "band_gap_with_spin_orbit_eV": null}, "structure": {"cell": {"a": 12.536, "b": 7.9, "c": 7.747, "beta": 122.63}, "sites": [["Cs", "4i", 0.3662, 0, 0.6114], ["Tl", "2a", 0, 0, 0], ["Pu", "2c", 0, 0, 0.5], ["Pu", "4e", 0.25, 0.25, 0], ["O", "4i", 0.0705, 0, 0.3028], ["O", "4i", 0.2213, 0, 0.0848], ["O", "8j", 0.1138, 0.3117, 0.0032], ["O", "8j", 0.1238, 0.174, 0.6605]], "relaxed_in": "r²SCAN", "starting_structure": "a calculated one from the Alexandria database"}, "ground_state": {"method": "r²SCAN", "program": "dft", "energy_above_hull_meV_per_atom": 35, "band_gap_eV": 0.69, "band_gap_with_spin_orbit_eV": 0.55, "magnetic_order": "ferromagnetic", "kind_of_order_is_decided_in_this_method": false}, "notes_on_the_results": {"notes": ["Both edges belong to the majority spin.", "HSE06 with spin–orbit coupling isn't set up here for magnets. The change that the coupling makes in r²SCAN would leave a gap of 1.98 eV, but what it does to this partly filled shell there needn't hold in HSE06.", "The remaining notes are on the crystal's structure and ground state.", "The crystal's relaxation began in space group R-3m with 18 atoms in the primitive cell, and didn't keep that symmetry.", "The ground state's moments on plutonium are the spins alone, without the orbital moments that spin–orbit coupling brings. The real moments on plutonium, and their order, may be quite different, or they may vanish.", "The magnetic order is undecided, since the lowest states are too close to rank with confidence.", "The gap depends on the order: in r²SCAN and on the same k-points, another state, with a net moment of 1.0 μB per formula unit, has a gap that is 0.27 eV wider."]}, "run_times": {"this_property": ["HSE06 single point with band energies, 2 runs (18 atoms, 3×3×3 k-mesh, bands at 8 k-points, spin-polarised): 11 to 19 min each on 16 vCPUs (Intel Xeon).", "PBEsol+U single point, 2 runs (18 atoms, 2×2×2 k-mesh, spin-polarised): 21 s to 4.3 min each on 4 vCPUs (Intel Xeon).", "PBEsol+U search for the lowest filling of the orbitals (18 atoms, 2×2×2 k-mesh, spin-polarised, light settings): 13 min on 4 vCPUs (Intel Xeon).", "Together these used 9.2 vCPU-hours."]}}